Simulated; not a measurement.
{"formula": "La2O2ICl", "space_group": "P4mm", "property": "spin–orbit splittings at the band edges", "method": {"name": "r²SCAN with spin–orbit coupling", "program": "dft", "known_error": "In our tests on 11 semiconductors with no atom heavier than tellurium, r²SCAN's split-off energies were typically 5% under the measured ones (in Carrier and Wei, arXiv:cond-mat/0403409), while its gaps are usually too narrow, and its spin splittings have had only one test against measurement (Sakano et al., arXiv:1205.3005)."}, "notes": ["The bands, and so the gap, were made self-consistent with spin–orbit coupling, with no atom moved.", "The remaining notes are on the crystal's structure and ground state.", "The gap in r²SCAN is typically 20 to 30% too narrow, by our tests.", "With spin–orbit coupling a gap in r²SCAN is usually too narrow, so it needn't be nearer the real one than the gap without."], "caution": "Some of these results are doubtful; see the notes after them.", "structure": {"cell": {"a": 4.128, "c": 8.19}, "sites": [["La", "1a", 0, 0, 0], ["La", "1b", 0.5, 0.5, 0.294], ["O", "2c", 0.5, 0, 0.152], ["I", "1a", 0, 0, 0.5315], ["Cl", "1b", 0.5, 0.5, 0.8437]], "relaxed_in": "r²SCAN", "starting_structure": "a calculated one, made by putting other elements into a structure from the Materials Project or the Crystallography Open Database and relaxing it with the learned potential PET-OMat"}, "values": {"r²SCAN_gap_without_the_coupling_eV": 3.93, "r²SCAN_gap_with_the_coupling_eV": 3.63, "valence_top_at": "Γ", "conduction_bottom_at": "Γ", "valence_spin_splitting_meV": 0, "valence_spin_splitting_coefficient_α_eV_Å": "under 0.05", "conduction_spin_splitting_meV": 0, "conduction_spin_splitting_coefficient_α_eV_Å": "under 0.05"}, "ground_state": {"method": "r²SCAN", "program": "dft", "energy_above_hull_meV_per_atom": 23, "magnetic_order": "none"}, "notes_on_the_results": {"notes": ["Without the coupling, the valence edge at Γ has three levels within 383 meV. With it, the second pair of levels there lies 318 meV lower than the first, and the third 953 meV lower. The closest fit to one threefold level has a split-off energy of 726 meV. That doesn't count as a value, since levels so far apart may be unrelated, and fit by chance.", "Without the coupling, the conduction edge isn't a threefold level that lies clear of the other bands, so it gets no split-off energy.", "Spins at the valence edge: the band's two branches lie within 1 meV of each other. Near Γ they have no splitting that is linear in k, or one with a coefficient under 0.05 eV Å.", "Spins at the conduction edge: the band's two branches lie within 1 meV of each other. Near Γ they have no splitting that is linear in k, or one with a coefficient under 0.05 eV Å. The fit gives about 0.012, which is too small to be resolved here."]}, "run_times": {"this_property": ["r²SCAN+SOC single point with band energies (6 atoms, 64 k-points, with a search for the band edges over many further k-points): 32 s on 16 vCPUs (Intel Xeon)."]}}